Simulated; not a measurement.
{"material": "amorphous SiO₂/largely crystalline HfO₂ with an oxide layer of 50% Tb and 50% Ti", "family": "dipole layers between amorphous silica and largely crystalline hafnia", "design": {"dopant": "Tb", "codopant": "Ti", "share": 50}, "added_cations_1e14_per_cm2": {"Tb": 3.63, "Ti": 3.63}, "method": "Learned potentials made this structure. NEP89 quenched the two films, and PET-MAD relaxed them, and then, with every mass set to 25 u, melted the middle of the stack at 5000 K, held it at 3200 K for 4.5 ps, cooled it to 1400 K in 9 ps and then to 100 K, and relaxed it. r²SCAN in our DFT code at 500 eV (PAW, Γ point, dipole correction) then relaxed it for up to 12 steps, towards 0.12 eV/Å. Atoms tagged 0 stayed where the potentials put them, and those tagged 2 moved as one body. The undoped stacks' and crystalline oxides' values were calculated beforehand in our DFT code, with the same PAW files. A threshold shift is the vacuum step of a blank, which is the same stack with a layer of HfO₂, less this stack's. The learned potential is poor for open 4f shells, so it melted Y in place of Tb, and only the DFT relaxation tells the two apart. There Tb is trivalent, with its 4f electrons held in the core, so their levels are left out of the gap.", "check_against_measurements": "This method missed its check: for six elements, differences between mean shifts were 0.32 V off, where 0.25 was allowed and predicting no change gives 0.44. That supports a large change's direction, and not its size. The other quantities are unchecked. No measured shift was compared for Tb. Measured with Ti alone, in other stacks: about +0.25 V for 1 nm of its oxide (Maeng et al., Applied Physics Letters 96, 082905, 2010).", "limits": "There is no silicon channel, gate metal or fixed charge, and the layer was put at the interface by hand. The potentials have no explicit long-range electrostatics. PET-MAD's energies favour large dipoles more than r²SCAN's do, so it probably exaggerates differences between layers. The slab's free faces can set its gap. The melt's height is fixed by an assumed volume for each oxide, which the added thickness mostly repeats.", "note": "This is one small glass. Its step scatters from glass to glass by 0.6 to 1.2 V, depending on the layer, so only the mean of many is a prediction. A state's shares are as our DFT code divides it among the atoms, and another division would give other shares.", "caution": "Some of these results are doubtful; see the notes after them.", "zero_of_the_shifts": "The blank only adds HfO₂ to HfO₂, which should shift nothing, yet its vacuum step lies 0.26 ± 0.05 V from that of the stack with no layer, for an unknown cause. So the zero of these shifts is unsure by about that much, and those from the blank were mostly more negative than the measured ones. This layer's mean shift is negative from the blank and positive from the stack with no layer, so the calculation doesn't show which way it moves a threshold.", "threshold_shift_of_all_cells_V": {"mean": -0.234, "standard_error": 0.068, "cells": 128, "mean_from_the_stack_with_no_layer": 0.031}, "r2SCAN": {"vacuum_step_hafnia_less_silica_eV": -2.084, "slab_gap_eV": 2.889, "highest_filled_state_shares": {"O": 0.94, "Si": 0.04, "Hf": 0.0, "Tb": 0.01, "Ti": 0.0}, "lowest_empty_state_shares": {"O": 0.21, "Si": 0.0, "Hf": 0.04, "Tb": 0.0, "Ti": 0.75}, "threshold_shift_V": 0.982, "largest_force_left_eV_per_angstrom": 0.054, "dopants": {"Tb": {"effective_coordination_number": 5.14, "oxygen_bond_angstrom": 2.262, "share_of_its_oxygens_on_Si": 0.33, "share_of_its_oxygens_on_Hf": 0.71}, "Ti": {"effective_coordination_number": 5.12, "oxygen_bond_angstrom": 1.924, "share_of_its_oxygens_on_Si": 0.17, "share_of_its_oxygens_on_Hf": 0.78}}, "Si_O_Si_bridges": 41, "oxygens_on_one_Si": 14, "O_O_bonds": 0}, "structure_from_the_learned_potentials": {"cell_angstrom": [10.5, 10.5, 29.0], "elements": "O Si O Si O O Si Si O Si O Si O O O O Si O O O O Si Si O O O Si O O O O O Si O O O O Si O O O O Si O O Si Si Si O O O Si O O Si O O O O O O Si Si O O O O O Si Si Si Si O O O O O Hf O Hf O Hf O O O O Hf O O O Hf O O O Hf Hf O O O O O Hf O O O Hf O O O O O Hf Hf Hf Hf Hf Hf O O Hf O O O O Hf Hf O Hf O O Hf O Hf O O O O Hf Hf Hf O O O O Tb Ti Ti O O O O O O O O Tb O O Ti O Ti Tb O O Tb O", "tags": "1100011110000011101010000110011010101000100101000000110010011111111111001212111211112212122112111112212212221221121221222122121222221111221212111111111111111111111111", "positions_angstrom": [[3.972, 7.451, 13.139], [2.553, 1.757, 13.544], [5.775, 4.204, 5.567], [0.482, 7.724, 6.21], [7.397, 4.171, 7.577], [2.636, 3.658, 10.013], [5.423, 10.463, 10.842], [3.853, 6.897, 11.61], [6.69, 4.255, 13.042], [7.151, 4.893, 6.13], [1.87, 5.605, 8.445], [2.647, 4.184, 8.456], [4.549, 8.046, 6.468], [10.038, 4.964, 7.441], [7.299, 2.622, 9.678], [6.901, 5.414, 10.709], [6.336, 6.664, 9.87], [0.224, 9.252, 5.666], [7.615, 7.661, 9.716], [6.677, 8.81, 7.581], [1.649, 0.948, 12.5], [1.114, 0.074, 6.118], [10.056, 5.0, 5.81], [2.691, 8.866, 8.371], [0.391, 0.531, 7.486], [1.028, 4.838, 11.848], [2.486, 4.198, 11.545], [0.072, 7.45, 7.786], [1.223, 1.496, 5.337], [10.139, 5.883, 9.924], [1.973, 1.509, 15.092], [8.544, 4.627, 5.306], [2.695, 8.996, 9.98], [0.797, 4.043, 5.33], [2.789, 3.183, 12.785], [3.434, 2.932, 5.621], [6.689, 10.124, 9.833], [5.918, 7.465, 7.099], [4.088, 4.281, 7.72], [10.306, 6.548, 5.328], [9.634, 9.41, 16.376], [8.363, 1.619, 7.672], [0.286, 5.98, 8.466], [9.504, 3.477, 10.875], [2.669, 10.062, 6.172], [7.339, 5.505, 12.317], [9.507, 0.617, 8.294], [7.537, 9.067, 8.926], [5.611, 6.534, 8.391], [2.092, 7.518, 6.158], [8.942, 9.605, 8.399], [4.738, 3.371, 6.524], [7.995, 1.577, 11.982], [9.622, 1.188, 9.812], [7.131, 2.637, 8.061], [1.788, 3.089, 7.583], [8.996, 5.563, 12.324], [5.706, 2.26, 7.294], [6.842, 6.506, 6.162], [6.937, 6.903, 13.044], [4.052, 9.769, 10.326], [8.59, 2.18, 10.589], [0.348, 5.706, 16.335], [3.65, 5.307, 11.703], [1.716, 4.862, 16.231], [2.672, 7.538, 10.722], [5.221, 7.307, 10.858], [1.374, 9.706, 10.599], [0.923, 10.03, 12.138], [10.023, 4.944, 11.245], [1.808, 2.898, 5.946], [3.081, 8.616, 6.806], [9.024, 8.099, 19.682], [2.107, 9.079, 23.69], [3.894, 5.625, 17.96], [5.607, 9.077, 23.686], [5.578, 5.582, 20.065], [0.184, 1.645, 19.559], [1.937, 9.719, 16.276], [3.858, 2.68, 23.252], [0.466, 8.978, 18.5], [7.348, 1.496, 19.569], [3.569, 8.186, 17.703], [0.48, 3.459, 18.639], [3.86, 4.149, 21.861], [7.359, 4.148, 21.87], [2.138, 4.554, 18.213], [2.116, 6.636, 23.635], [4.234, 9.165, 15.082], [0.357, 4.152, 21.874], [7.357, 2.675, 23.257], [6.232, 7.47, 15.568], [5.668, 7.959, 19.115], [9.107, 6.635, 23.642], [3.944, 6.892, 19.52], [4.033, 1.421, 19.585], [8.936, 2.752, 19.802], [5.762, 10.359, 16.54], [2.038, 0.487, 19.931], [2.111, 3.828, 23.682], [7.361, 1.423, 21.671], [5.56, 8.5, 17.092], [3.866, 6.677, 21.676], [0.35, 1.426, 21.676], [7.81, 0.384, 17.913], [5.61, 5.266, 22.158], [0.355, 9.398, 21.876], [7.36, 6.676, 21.68], [0.272, 6.976, 15.353], [3.856, 9.397, 21.87], [9.105, 3.826, 23.69], [8.999, 4.277, 18.348], [3.81, 0.536, 15.854], [3.859, 7.928, 23.263], [5.794, 8.409, 13.687], [0.357, 7.931, 23.27], [9.107, 5.267, 22.166], [2.306, 8.185, 19.84], [5.609, 1.383, 23.622], [7.358, 7.928, 23.266], [3.856, 1.422, 21.67], [9.197, 0.215, 19.973], [7.36, 9.395, 21.872], [5.609, 6.633, 23.636], [0.41, 7.24, 19.671], [0.356, 2.679, 23.26], [5.649, 0.214, 20.039], [5.608, 0.011, 22.153], [0.359, 6.678, 21.684], [9.105, 9.078, 23.694], [2.106, 0.014, 22.159], [5.605, 3.825, 23.683], [7.358, 6.862, 19.516], [5.094, 2.298, 16.447], [9.748, 0.936, 14.689], [9.159, 5.554, 19.98], [2.106, 1.387, 23.627], [9.106, 0.015, 22.16], [6.901, 1.493, 16.34], [2.11, 5.268, 22.16], [7.715, 8.202, 17.587], [9.104, 1.384, 23.633], [3.323, 3.057, 18.656], [5.702, 2.668, 19.623], [2.335, 7.973, 14.76], [2.281, 9.44, 18.353], [9.054, 9.466, 18.223], [0.134, 0.987, 17.64], [9.455, 4.902, 16.413], [7.327, 5.485, 18.102], [7.525, 2.932, 17.67], [5.802, 9.847, 12.32], [7.163, 1.443, 14.418], [7.764, 9.291, 14.143], [9.816, 10.149, 12.29], [5.897, 2.315, 12.804], [1.417, 8.977, 13.258], [3.534, 0.355, 17.92], [0.377, 0.33, 15.992], [0.488, 6.186, 17.957], [8.556, 0.345, 13.431], [5.5, 4.12, 18.088], [2.096, 5.609, 19.991], [4.091, 1.306, 13.914], [8.516, 7.715, 15.447], [5.161, 1.518, 11.005]]}, "structure_after_r2SCAN": {"cell_angstrom": [10.5, 10.5, 29.0], "elements": "O Si O Si O O Si Si O Si O Si O O O O Si O O O O Si Si O O O Si O O O O O Si O O O O Si O O O O Si O O Si Si Si O O O Si O O Si O O O O O O Si Si O O O O O Si Si Si Si O O O O O Hf O Hf O Hf O O O O Hf O O O Hf O O O Hf Hf O O O O O Hf O O O Hf O O O O O Hf Hf Hf Hf Hf Hf O O Hf O O O O Hf Hf O Hf O O Hf O Hf O O O O Hf Hf Hf O O O O Tb Ti Ti O O O O O O O O Tb O O Ti O Ti Tb O O Tb O", "tags": "1100011110000011101010000110011010101000100101000000110010011111111111001212111211112212122112111112212212221221121221222122121222221111221212111111111111111111111111", "positions_angstrom": [[4.091, 7.533, 13.101], [2.659, 1.901, 13.429], [5.775, 4.204, 5.567], [0.482, 7.724, 6.21], [7.397, 4.171, 7.577], [2.675, 3.668, 10.006], [5.464, 10.551, 10.762], [3.925, 6.995, 11.572], [6.755, 4.38, 13.085], [7.151, 4.893, 6.13], [1.87, 5.605, 8.445], [2.647, 4.184, 8.456], [4.549, 8.046, 6.468], [10.038, 4.964, 7.441], [7.359, 2.69, 9.67], [6.94, 5.428, 10.705], [6.373, 6.671, 9.851], [0.224, 9.252, 5.666], [7.65, 7.662, 9.699], [6.677, 8.81, 7.581], [1.675, 1.207, 12.371], [1.114, 0.074, 6.118], [10.056, 5.0, 5.81], [2.691, 8.866, 8.371], [0.391, 0.531, 7.486], [1.118, 4.89, 11.843], [2.579, 4.291, 11.499], [0.072, 7.45, 7.786], [1.223, 1.496, 5.337], [10.168, 5.93, 9.936], [2.104, 1.695, 14.972], [8.544, 4.627, 5.306], [2.738, 9.074, 9.957], [0.797, 4.043, 5.33], [2.992, 3.335, 12.747], [3.434, 2.932, 5.621], [6.733, 10.172, 9.792], [5.918, 7.465, 7.099], [4.088, 4.281, 7.72], [10.306, 6.548, 5.328], [9.908, 9.527, 16.15], [8.363, 1.619, 7.672], [0.286, 5.98, 8.466], [9.631, 3.51, 10.821], [2.669, 10.062, 6.172], [7.434, 5.568, 12.294], [9.507, 0.617, 8.294], [7.537, 9.067, 8.926], [5.611, 6.534, 8.391], [2.092, 7.518, 6.158], [8.942, 9.605, 8.399], [4.738, 3.371, 6.524], [8.063, 1.665, 11.91], [9.672, 1.208, 9.791], [7.131, 2.637, 8.061], [1.788, 3.089, 7.583], [9.086, 5.558, 12.327], [5.706, 2.26, 7.294], [6.842, 6.506, 6.162], [7.116, 7.022, 12.936], [4.113, 9.817, 10.27], [8.678, 2.249, 10.528], [0.601, 5.848, 16.06], [3.736, 5.408, 11.59], [2.011, 5.078, 15.955], [2.711, 7.644, 10.749], [5.3, 7.392, 10.835], [1.454, 9.842, 10.564], [1.038, 10.226, 12.087], [10.115, 4.974, 11.238], [1.808, 2.898, 5.946], [3.081, 8.616, 6.806], [9.299, 8.325, 19.443], [2.41, 9.33, 23.438], [4.163, 5.867, 17.693], [5.91, 9.328, 23.434], [5.868, 5.808, 19.805], [0.476, 1.864, 19.318], [2.202, 9.936, 16.127], [4.16, 2.93, 23.0], [0.741, 9.161, 18.276], [7.648, 1.73, 19.317], [3.822, 8.41, 17.527], [0.786, 3.644, 18.37], [4.163, 4.4, 21.609], [7.662, 4.399, 21.618], [2.43, 4.774, 17.946], [2.418, 6.887, 23.382], [4.507, 9.306, 14.991], [0.659, 4.403, 21.622], [7.659, 2.926, 23.005], [6.424, 7.568, 15.433], [5.934, 8.184, 18.916], [9.409, 6.886, 23.39], [4.212, 7.11, 19.28], [4.341, 1.67, 19.345], [9.238, 2.983, 19.567], [5.988, 10.577, 16.41], [2.317, 0.708, 19.711], [2.413, 4.079, 23.43], [7.664, 1.674, 21.418], [5.804, 8.699, 16.895], [4.168, 6.928, 21.424], [0.652, 1.677, 21.424], [8.099, 0.584, 17.68], [5.912, 5.517, 21.906], [0.657, 9.648, 21.624], [7.663, 6.926, 21.427], [0.472, 7.122, 15.093], [4.158, 9.648, 21.617], [9.408, 4.077, 23.438], [9.294, 4.479, 18.105], [4.042, 0.69, 15.69], [4.161, 8.179, 23.011], [5.948, 8.508, 13.557], [0.66, 8.182, 23.018], [9.41, 5.518, 21.914], [2.568, 8.395, 19.651], [5.911, 1.634, 23.37], [7.66, 8.178, 23.014], [4.159, 1.673, 21.418], [9.49, 0.445, 19.736], [7.662, 9.646, 21.62], [5.911, 6.884, 23.384], [0.672, 7.425, 19.413], [0.658, 2.93, 23.008], [5.955, 0.461, 19.79], [5.911, 0.262, 21.901], [0.662, 6.929, 21.432], [9.408, 9.33, 23.442], [2.408, 0.266, 21.907], [5.907, 4.076, 23.431], [7.636, 7.09, 19.257], [5.338, 2.503, 16.24], [9.811, 1.145, 14.611], [9.477, 5.792, 19.727], [2.408, 1.638, 23.375], [9.408, 0.266, 21.908], [7.136, 1.684, 16.14], [2.413, 5.519, 21.908], [7.958, 8.412, 17.374], [9.406, 1.635, 23.381], [3.621, 3.303, 18.431], [6.005, 2.906, 19.357], [2.539, 8.136, 14.704], [2.538, 9.663, 18.19], [9.338, 9.675, 17.986], [0.352, 1.132, 17.435], [9.735, 5.008, 16.146], [7.647, 5.709, 17.844], [7.824, 3.136, 17.432], [5.872, 9.987, 12.249], [7.217, 1.531, 14.23], [7.877, 9.419, 14.048], [9.934, 10.243, 12.258], [5.946, 2.44, 12.653], [1.641, 9.29, 13.257], [3.79, 0.574, 17.741], [0.58, 0.507, 15.776], [0.742, 6.36, 17.678], [8.649, 0.476, 13.34], [5.79, 4.351, 17.787], [2.375, 5.822, 19.728], [4.176, 1.35, 13.732], [8.713, 7.804, 15.262], [5.191, 1.606, 10.855]]}, "notes_on_the_results": {"known_limit": "Where our DFT code holds a lanthanide's 4f shell in the core, it uses pslibrary's PAW files with an added f projector. That projector was set by agreement with VASP, so a repeat in VASP isn't wholly independent. "}, "run_times": ["melt and quench of 2 cells with the learned potential PET-MAD, 64 runs (166 atoms): 2,041 to 7,983 s each on 4 vCPUs (AMD EPYC, Intel Xeon).", "r²SCAN relaxation in our DFT code, 128 runs (166 atoms): 125 to 1,268 s each on 16 vCPUs (AMD EPYC, Intel Xeon).", "HSE06 single point in our DFT code, 4 runs (166 atoms): 578 to 921 s each on 16 vCPUs (AMD EPYC, Intel Xeon)."]}